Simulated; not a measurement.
{"formula": "Li4Ag4Al", "space_group": "I4/mmm", "property": "electric field gradients and quadrupole couplings", "method": {"name": "r²SCAN", "program": "dft", "known_error": "In our tests on 74 crystals, 83 quadrupole couplings of various elements lay typically 10% from the measured ones, and within 25% four times in five, though small ones can be far off."}, "notes": ["The gradients are for atoms at rest. Vzz is the tensor's principal value of largest size. A coupling is the size of eQVzz/h, for the isotope's tabulated quadrupole moment Q (Stone, IAEA, INDC(NDS)-0833, 2021)."], "caution": "Some of these results are doubtful; see the notes after them.", "structure": {"cell": {"a": 8.251, "c": 4.198}, "sites": [["Li", "8h", 0.3332, 0.3332, 0], ["Ag", "8i", 0.3263, 0, 0], ["Al", "2a", 0, 0, 0]], "relaxed_in": "r²SCAN", "starting_structure": "a calculated one from the Alexandria database"}, "values": {"sites": {"Li": {"Vzz_1e21_V_per_m2": -0.03}, "Ag": {"Vzz_1e21_V_per_m2": 5.06, "asymmetry": 0.91}, "Al": {"Vzz_1e21_V_per_m2": 0.97, "asymmetry": 0.0, "Vzz_axis": "along c", "isotope": "27Al", "quadrupole_coupling_size_MHz": 3.44, "highest_NQR_line_MHz": 1.03}}}, "ground_state": {"method": "r²SCAN", "program": "dft", "energy_above_hull_meV_per_atom": 28, "magnetic_order": "none"}, "notes_on_the_results": {"notes": ["By Löwdin's projections, Al's p orbital along the axis of Vzz holds 0.98 electrons, and the two across it 1.05 each on average. These counts move charge from anions to cations, so they compare only between sites with like neighbours, and to about 0.03 electron. In our tests an imbalance of under 0.2 electron followed the gradient poorly.", "At Li and Ag, a coarser mesh of k-points may change the gradient by up to a quarter, or by 0.04 × 10²¹ V/m² where it is small.", "At Li the asymmetry comes out as 0.15, and 7Li's coupling and highest NQR line as 0.031 and 0.016 MHz. Only Vzz is given as a value, and it shows only that the gradient is near zero, since in a metal so small a one may be mostly the k-mesh's noise.", "Where the asymmetry is near 1, Vzz's sign and axis say little."]}, "run_times": {"this_property": ["r²SCAN single point with electric field gradients (9 atoms, 2,880 k-points): 15 s on 16 vCPUs (Intel Xeon).", "r²SCAN single point with electric field gradients (9 atoms, 1,296 k-points): 9 s on 4 vCPUs (AMD EPYC).", "r²SCAN single point (9 atoms, 648 k-points): 10 s on 4 vCPUs (AMD EPYC).", "Together these used 5.3 vCPU-minutes."]}}